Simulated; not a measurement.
{"formula": "Ca2ZnO2Br2", "space_group": "I4/mmm", "property": "refractive index and optical absorption", "method": {"name": "r²SCAN+rVV10 by independent particles, moved to HSE06's gap, without excitons, local fields, phonons or spin–orbit coupling", "program": "dft", "known_error": "In our tests on 54 crystals with direct gaps over 1.2 eV, it missed the refractive index measured below the gap by 3% on average, while Abbe numbers were about a quarter too high, and absorption near the edge was often only half the measured."}, "notes": ["Local fields would lower the index and the absorption most for light polarised perpendicular to its layers. In our tests on four layered semiconductors, that index less the one within the layers was 0.2 to 0.6 too high, so a large birefringence may be half the real one, and a small one many times too small or of the wrong sign.", "The onsets share the error of HSE06's gap. In our tests on 31 oxides and halides of Zn, Cd, Ga, In, Ge, Sn or Sb, HSE06's gap was nearly always narrower than the measured one, by 0.55 eV on average.", "Coordinates of k are in the reciprocal axes of the conventional cell.", "The remaining notes are on the crystal's structure and ground state.", "The gap of an oxide of Zn, Cd, In or tetravalent Sn in r²SCAN+rVV10 is often half the real one."], "values": {"refractive_index_at_long_wavelengths": 1.9, "electronic_permittivity": 3.62, "refractive_index_at_589_nm": 1.94, "refractive_index_at_589_nm_by_polarisation": {"across c": 1.93, "along c": 1.95}, "birefringence_at_long_wavelengths": 0.02, "birefringence_at_589_nm": 0.023, "abbe_number": 39, "onset_of_direct_absorption_at_1_per_μm_eV": 5.91, "onset_above_band_gap_eV": 2.48, "onset_of_direct_absorption_at_10_per_μm_eV": 6.13, "direct_absorption_at_589_nm_per_μm": 0, "efficiency_of_an_ideal_solar_cell_0.5_μm_thick_by_direct_absorption_percent": 0.0}, "structure": {"cell": {"a": 3.948, "c": 16.514}, "sites": [["Ca", "4e", 0, 0, 0.409], ["Zn", "2a", 0, 0, 0], ["O", "4c", 0, 0.5, 0], ["Br", "4e", 0, 0, 0.173]], "relaxed_in": "r²SCAN+rVV10", "starting_structure": "a calculated one from the Alexandria database"}, "ground_state": {"method": "r²SCAN+rVV10", "program": "dft", "energy_above_hull_meV_per_atom": 40, "magnetic_order": "none"}, "notes_on_the_results": {"notes": ["Every transition is moved up by 1.14 eV, which makes the least direct gap 4.46 eV, as in HSE06. The band gap in HSE06 is 3.43 eV, and without phonons nothing is absorbed between the two.", "The transition across r²SCAN+rVV10's least direct gap, at the zone-boundary point k = (0.5, 0.5, 0.5), is forbidden or nearly so: its Kane energy 2|p|²/m is under 0.01 eV. The first transition at that point whose mean Kane energy is 1 eV or more lies 2.78 eV higher.", "Direct absorption that is under 1 per μm, but can still matter in a thick piece, begins at the least direct gap of 4.46 eV.", "The polarisations' onsets lie close together: their spread, from where one reaches 1 per μm to where all do, is 0.04 eV.", "Up to 11 eV, the mean ε₂, smoothed by 0.1 eV, has a peak of 7.9 at 8.6 eV."]}, "run_times": {"this_property": ["HSE06 single point with band energies (7 atoms, 64 k-points, bands at 1 k-point): 10 s on 16 vCPUs (Intel Xeon).", "r²SCAN+rVV10 single point with independent-particle optics (7 atoms, 147 k-points, 65 bands, k·p interpolation between the k-points): 34 s on 4 vCPUs (Intel Xeon).", "r²SCAN+rVV10 single point with independent-particle optics (7 atoms, 147 k-points, 1 k-point for the optics, 23 empty bands): 15 s on 4 vCPUs (Intel Xeon).", "Together these used 5.9 vCPU-minutes."]}}